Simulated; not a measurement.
{"formula": "La2ZnVO6", "space_group": "P2_1/c", "property": "lattice thermal conductivity", "of": {"temperature_K": 600}, "method": {"name": "the phonons' Boltzmann equation with three-phonon, four-phonon and isotope scattering but none by spins, and wave-like tunnelling between branches, on forces from r²SCAN+U", "program": "The DFT code, phono3py 4.13 and FourPhonon 1.3, with our own scripts for the force constants", "known_error": "Our test against measurement left out runs that failed such a check."}, "notes": ["The crystal is taken as perfectly ordered, and any mixing of its elements on one kind of site, as in a solid solution, would usually lower the conductivity, and greatly if their masses differ widely.", "Wavevectors q are in the reciprocal axes of the conventional cell.", "The remaining notes are on the crystal's structure and ground state.", "r²SCAN+U can choose the wrong magnetic order, or give one to a crystal that really has none.", "A U can give moments to a compound with one d electron that really has none, as it does the metal SrVO₃, and VO₂, whose ions really pair."], "caution": "Some of these results are doubtful; see the notes after them.", "values": {"conductivity_W_per_m_K": null}, "structure": {"cell": {"a": 5.573, "b": 5.636, "c": 9.528, "beta": 125.62}, "sites": [["La", "4e", 0.2385, 0.0376, 0.7495], ["Zn", "2a", 0, 0, 0], ["V", "2d", 0.5, 0, 0.5], ["O", "4e", 0.1792, 0.2063, 0.4587], ["O", "4e", 0.2502, 0.7199, 0.4561], ["O", "4e", 0.342, 0.015, 0.2651]], "relaxed_in": "r²SCAN+U (U = 1 eV on V)", "starting_structure": "a calculated one from the Alexandria database"}, "ground_state": {"method": "r²SCAN+U", "program": "dft", "energy_above_hull_meV_per_atom": 1, "magnetic_order": "antiferromagnetic"}, "notes_on_the_results": {"notes": ["The conductivity isn't settled, since the fitted force constants miss the cubic forces by 29.0%, where the limit is 25%. That is a failure of the fit, which in a magnet or a metal can come of the electrons changing their state as the atoms move.", "Its phonons' widths are on average 8.1% of their frequencies, where we trust this perturbation theory only up to 8%. The solution itself came to 2.07 W/(m K), as a mean over directions. That and the figures below may be far off, and count as no values. In our tests, crystals that were too anharmonic mostly came out at 0.4 to 0.9 times their measured conductivities, but CuI at 4 times. The force constants were fitted to the forces in 36 randomly displaced supercells, with Born charges found by perturbation theory with PBEsol+U, on the crystal as relaxed in that, with a U of 2.4 eV on V.", "By direction, the solution came to 2.24 W/(m K) along a, 1.69 along b and 2.31 along c.", "The forces are those of the antiferromagnetic state that was calculated, at 0 K. Its spins or orbitals then have less symmetry than the crystal, so the fit averages the force constants over their domains, and misses the harmonic forces by 1.2%. Heat that the spins carry is left out, and so is their scattering of phonons. That scattering would lower the lattice's part, above all where the spins are disordered. In our test at 300 K, MnF₂, MnO and MnTe, and NiO and Fe₂O₃ with a U, came out at 0.7 to 1.4 times their measured conductivities, but Cr₂O₃ at 3.4 times.", "The heat capacity is 3.22 MJ/(m³ K). In displacements as large as classical thermal motion's, the cubic forces are 21% of the harmonic ones. The strongest bonds set that figure, which says little of a loosely held atom. Over all the modes, most of which carry little heat, the phonons' widths are on average 8.1% of their frequencies. Four-phonon collisions make 10% of the scattering of those that carry the heat.", "Half of the heat is carried by phonons below 53 cm⁻¹, and nine tenths below 281, in a spectrum that reaches 704. Half is carried by free paths of over 13 nm, in modes that hold 0.45% of the heat capacity. Half is carried by phonons that are faster than 2.8 km/s, and half by those that live longer than 3.6 ps. These medians follow whichever modes still carry the heat, so more scattering can raise them.", "By frequency, in steps of 50 cm⁻¹ from zero, the shares of the heat are 39, 36, 5, 6, 2, 1, 1, 2, 1 and 2%, with 4% above 500. By branch, counted from the lowest at each wavevector, the first 6 carry 18, 28, 22, 1, 3 and 2%, and the other 54 together 24%.", "These are the 8 modes with the largest shares of the heat on this mesh of 315 wavevectors, each with its number of equivalent wavevectors, its frequency, speed and lifetime, and their joint share: branch 3 at q = (1/9, 0, −1/5), ×2, 49 cm⁻¹, 6.1 km/s, 12 ps, 6.2%; branch 3 at q = (1/9, 0, 0), ×2, 51 cm⁻¹, 5.9 km/s, 9.8 ps, 5.0%; branch 2 at q = (0, 1/7, 0), ×2, 28 cm⁻¹, 3.2 km/s, 17 ps, 2.9%; branch 2 at q = (0, 0, 1/5), ×2, 29 cm⁻¹, 3.3 km/s, 17 ps, 2.6%; branch 2 at q = (1/9, 0, −1/5), ×2, 26 cm⁻¹, 3.3 km/s, 17 ps, 2.6%; branch 3 at q = (1/9, 1/7, −1/5), ×4, 65 cm⁻¹, 5.1 km/s, 3.6 ps, 2.5%; branch 2 at q = (1/9, 1/7, −1/5), ×4, 37 cm⁻¹, 3.0 km/s, 9.7 ps, 2.3%; branch 3 at q = (1/9, 1/7, 0), ×4, 67 cm⁻¹, 4.8 km/s, 3.6 ps, 2.1%. The modes nearest Γ also stand for the longer waves that the mesh misses, so their shares, and those of the lowest frequencies, depend on the mesh.", "It would be 7% higher without four-phonon scattering, the same with one isotope of each element, and the same by relaxation times, which treat every collision as resisting the flow. Tunnelling between modes gives 37% of it, or 0.75 W/(m K), which is left out of the shares of the heat above. Our own correction for the longest sound waves, which phono3py's mesh samples poorly, gives 12% of the conductivity. In grains of 100 nm, whose walls scatter every phonon, it is 1.83 W/(m K), or 88% as much. That includes 0.76 W/(m K) of tunnelling, which was calculated again with the walls' scattering added to the modes' widths. Of the heat in those grains, tunnelling aside, half is carried below 65 cm⁻¹ and nine tenths below 353, and the lowest three branches carry 63%. With tunnelling, the conductivity within such a grain is 1.92 W/(m K) along a, 1.54 along b and 2.03 along c. Tunnelling isn't calculated again for the mean values without four-phonon scattering and with one isotope of each element, but is held at 0.75 W/(m K).", "By the fitted force constants, the lowest optical mode at Γ is 76 cm⁻¹, with 91% of its kinetic energy on La; and the lowest mode of the waves that double the cell, at q = (0, 0, 1/2), is 62 cm⁻¹, moving the atoms mostly along b, with 72% of its kinetic energy on La and 12% on O. A mode can be low because its atoms are heavy, so these shares needn't show which atom is held most loosely.", "At 600 K its phonons are strongly damped. Heat then also shifts their frequencies, which is left out, and can change the value by a third or more.", "A separate calculation of its harmonic spectrum, by frozen waves, found no imaginary mode at its own wavevectors."]}, "run_times": {"this_property": ["Drawing of randomly displaced supercells: 2 s on 4 vCPUs (AMD EPYC).", "r²SCAN+U single point, 40 runs (spin-polarised): from 78 s (120 atoms, 4 k-points) to 26 min (200 atoms, 4 k-points) on 16 vCPUs, summing to 4.2 h.", "PBEsol+U single point, 3 runs (40 atoms, spin-polarised): from 7 s (16 k-points) to 22 s (90 k-points) on 16 vCPUs, summing to 48 s.", "PBEsol+U search for the lowest filling of the orbitals (40 atoms, 8 k-points, spin-polarised, light settings): 11 min on 4 vCPUs (Intel Xeon).", "PBEsol+U relaxation (40 atoms, 16 k-points, spin-polarised, 8 steps): 59 s on 16 vCPUs (Intel Xeon).", "PBEsol+U single point with band energies, 2 runs (40 atoms, 90 k-points, spin-polarised): 78 s (bands at 34 k-points) and 2.2 min (bands at 93 k-points) on 16 vCPUs (Intel Xeon).", "PBEsol+U DFPT permittivity and Born charges with their ground state (40 atoms, 48 k-points, further k-points of its own for the field's response, spin-polarised): 4.5 min on 16 vCPUs (Intel Xeon).", "phono3py and FourPhonon, phonon Boltzmann transport with three-phonon scattering and randomly sampled four-phonon processes, after a fit of force constants to given forces (20 atoms, 315 three-phonon q-points): 4.3 min on 16 vCPUs (Intel Xeon).", "Together these used 71 vCPU-hours."]}}